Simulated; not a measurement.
{"formula": "TaSbO4", "space_group": "Pnna", "property": "barrier to an ion's migration", "of": {"ion": "Sb", "charge": 3, "mechanism": "interstitial", "path": "the easiest"}, "method": {"name": "a search for hops in the learned potential PET-MAD, which gave no path to be calculated in r²SCAN", "program": "UPET 0.3.1 and ASE 3.30", "known_error": "For insulators' own interstitials we have compared only four barriers with measurements, and plain r²SCAN was 0.2 to 0.4 eV too low for F in three fluorites, and 0.06 for Ag in AgBr."}, "notes": ["Within one search, any second potential only recalculates the energies, with no atom moved, and its figures aren't given here.", "The values leave out spin–orbit coupling.", "The remaining notes are on the crystal's structure and ground state.", "In a wide-gap oxide of Ti, V, Nb, Ta, Mo or W, the gap in r²SCAN is typically 0 to 15% below the measured edge of absorption, by our tests."], "values": {"barrier_eV": null}, "structure": {"cell": {"a": 5.56, "b": 11.887, "c": 4.97}, "sites": [["Ta", "4d", 0.1236, 0.25, 0.25], ["Sb", "4c", 0.25, 0, 0.6958], ["O", "8e", 0.0808, 0.0948, 0.4165], ["O", "8e", 0.1513, 0.6991, 0.5075]], "relaxed_in": "r²SCAN", "starting_structure": "a calculated one from the Materials Project"}, "ground_state": {"method": "r²SCAN", "program": "dft", "energy_above_hull_meV_per_atom": 0, "magnetic_order": "none"}, "notes_on_the_results": {"notes": ["No barrier is given, since in the learned potential PET-MAD the atoms round the interstitial rearrange too far for it to be followed from site to site. That rests on structures that the potential relaxed and DFT didn't."]}, "run_times": {"this_property": ["The learned potential PET-MAD, relaxations and nudged elastic bands for an interstitial's hops, unfinished (97 atoms): 1.7 min on 16 vCPUs (Intel Xeon)."]}}